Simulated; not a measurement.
{"material": "amorphous Hf₀.₈Si₀.₂O₂ on SiGe", "family": "amorphous insulators on silicon, germanium and other cubic channels", "design": {"channel": "SiGe", "host": "Hf", "guest": "Si", "share": 0.2, "nitrogen": 0}, "what": "one periodic stack of amorphous Hf₀.₈Si₀.₂O₂ and SiGe(001), with two interfaces", "formula": "Hf32Ge44O96Si52", "method": "A stack is periodic, with two abrupt interfaces on SiGe(001), and has no native oxide, interlayer, hydrogen or fixed charge. The insulator has just enough extra anions to take the electrons of the faces' cut bonds. The channel is an unstrained, ordered cell of eight atoms, and not a random alloy. The insulator was melted and quenched between the faces by the learned potential PET-MAD, with every mass set to 25 u, under restraints that keep the channel whole, its back bonds free of anions, the anions apart and the film unpolarised. Then r²SCAN relaxed it for up to about eight steps at one k-point, with the channel's inner planes held, and lined up the two sides by the potentials at their atoms. The insulator's edges are medians over 6 cells of the glass alone, which PET-MAD quenched and r²SCAN relaxed. They are from PBE0 with 1/ε∞ of exact exchange, in one snapshot of PET-MAD's zero-point and 300 K vibrations. The channel's edges are HSE06's at r²SCAN's lattice, with the valence edge raised as spin–orbit coupling raises r²SCAN's. The code is our DFT code, but for the channel's lattice and spin–orbit shift and the glass's ε∞, which are VASP's.", "check_against_measurements": {"summary": "This method failed its check, against internal photoemission from one group on 12 channels and photoemission from seven groups on silicon. Between channels, a change in the insulator's conduction edge over the channel's valence edge was 0.68 eV off (root mean square), where 0.5 was allowed and predicting no change gives 0.70. A change of insulator was 0.69 eV off for electrons, against 0.64, and 0.87 for holes, against 0.92. Without silica, both were about twice as far off as predicting no change. Against internal photoemission, the conduction edges of insulators other than silica lay 0.5 eV too low on silicon, on average, and 0.5 eV too high on germanium. Barriers for holes were 0.7 eV too high on average, and Al₂O₃'s and HfO₂'s on silicon 0.9 to 2.3 eV too high. Nine of the alloy channels weren't compared, SiGe among them. The channel's gap, which the barrier for electrons subtracts, is unchecked, as are the density, the permittivity and the bonds.", "properties": {}}, "caveats": ["The potential feels no long-range field, and it sets where the ions near the interface end up, and so the interface's dipole. Melting eight pairs again in r²SCAN moved their mean barriers by up to 0.7 eV, and the standard errors leave that out.", "A stack has a gap if r²SCAN gives it over 0.3 eV at its one k-point. The others are averaged in, and the mean is unsound if they are the majority.", "By our own rule, a cell is partly crystallised if its cations' strongest Bragg peak is over half a perfect crystal's. Glassy ones have 0.15 to 0.4 of it, and some lie between.", "The hybrid's gaps of these glasses can miss those of real films by about 2 eV either way. Silica's is 9.9 eV against a measured 8.9 (Afanas'ev and Stesmans, 2000)."], "this_stack": {"electron_barrier_ev": 2.177, "hole_barrier_ev": 3.541, "r2scan_gap_at_one_k_point_ev": 0.533}, "mean_of_all_stacks": {"electron_barrier_ev": 2.363, "hole_barrier_ev": 3.356, "percent_with_a_gap": 100.0}, "partly_crystallised": false, "strongest_bragg_peak_of_the_cations": 0.323, "mean_atom_of_the_channel_faces": {"bonds_to_insulator_anions": 2.0, "bonds_to_insulator_cations": 0.062, "bonds_along_the_face": 0.0, "share_with_under_four_bonds": 0.062}, "largest_force_left_ev_angstrom": 0.07, "quench_ps": 13.8, "structure_from_learned_potential": {"lattice_angstrom": [[11.106, 0.0, 0.0], [0.0, 11.106, 0.0], [0.0, 0.0, 30.59]], "sites_fractional": [["Si", 0.0446, 0.0005, 0.4771], ["Ge", 0.2368, 0.2294, 0.462], ["Si", 0.0304, 0.5557, 0.4618], ["Ge", 0.2408, 0.7494, 0.4373], ["Si", 0.4532, 0.938, 0.4642], ["Ge", 0.752, 0.2445, 0.4395], ["Si", 0.5261, 0.5132, 0.455], ["Ge", 0.7225, 0.7258, 0.4422], ["Si", 0.1162, 0.3836, 0.4182], ["Ge", 0.3814, 0.1114, 0.4165], ["Si", 0.1029, 0.8918, 0.4081], ["Ge", 0.3837, 0.6118, 0.4061], ["Si", 0.6192, 0.3795, 0.4047], ["Ge", 0.8994, 0.1067, 0.4106], ["Si", 0.6006, 0.874, 0.4082], ["Ge", 0.8866, 0.622, 0.4067], ["Si", 0.0041, 0.2539, 0.3659], ["Ge", 0.2457, 0.0044, 0.3649], ["Si", 0.0013, 0.7541, 0.3622], ["Ge", 0.2424, 0.4921, 0.3652], ["Si", 0.4975, 0.2426, 0.3652], ["Ge", 0.742, 0.0014, 0.3656], ["Si", 0.4974, 0.7455, 0.3612], ["Ge", 0.7507, 0.501, 0.3616], ["Si", 0.1223, 0.125, 0.3177], ["Ge", 0.3778, 0.375, 0.3177], ["Si", 0.1223, 0.625, 0.3177], ["Ge", 0.3778, 0.875, 0.3177], ["Si", 0.6223, 0.125, 0.3177], ["Ge", 0.8778, 0.375, 0.3177], ["Si", 0.6223, 0.625, 0.3177], ["Ge", 0.8778, 0.875, 0.3177], ["Si", 0.0027, 0.0, 0.2723], ["Ge", 0.2472, 0.25, 0.2723], ["Si", 0.0027, 0.5, 0.2723], ["Ge", 0.2472, 0.75, 0.2723], ["Si", 0.5027, 0.0, 0.2723], ["Ge", 0.7472, 0.25, 0.2723], ["Si", 0.5027, 0.5, 0.2723], ["Ge", 0.7472, 0.75, 0.2723], ["Si", 0.1223, 0.375, 0.2269], ["Ge", 0.3778, 0.125, 0.2269], ["Si", 0.1223, 0.875, 0.2269], ["Ge", 0.3778, 0.625, 0.2269], ["Si", 0.6223, 0.375, 0.2269], ["Ge", 0.8778, 0.125, 0.2269], ["Si", 0.6223, 0.875, 0.2269], ["Ge", 0.8778, 0.625, 0.2269], ["Si", 0.0027, 0.25, 0.1815], ["Ge", 0.2472, 0.0, 0.1815], ["Si", 0.0027, 0.75, 0.1815], ["Ge", 0.2472, 0.5, 0.1815], ["Si", 0.5027, 0.25, 0.1815], ["Ge", 0.7472, 0.0, 0.1815], ["Si", 0.5027, 0.75, 0.1815], ["Ge", 0.7472, 0.5, 0.1815], ["Si", 0.1223, 0.125, 0.1361], ["Ge", 0.3778, 0.375, 0.1361], ["Si", 0.1223, 0.625, 0.1361], ["Ge", 0.3778, 0.875, 0.1361], ["Si", 0.6223, 0.125, 0.1361], ["Ge", 0.8778, 0.375, 0.1361], ["Si", 0.6223, 0.625, 0.1361], ["Ge", 0.8778, 0.875, 0.1361], ["Si", 0.01, 0.9939, 0.0933], ["Ge", 0.2459, 0.2484, 0.0892], ["Si", 0.0003, 0.505, 0.0903], ["Ge", 0.2506, 0.7492, 0.0876], ["Si", 0.499, 0.0024, 0.0891], ["Ge", 0.7461, 0.2524, 0.0877], ["Si", 0.5047, 0.5013, 0.0881], ["Ge", 0.7525, 0.7435, 0.0917], ["Si", 0.1278, 0.3899, 0.0456], ["Ge", 0.371, 0.1226, 0.0411], ["Si", 0.121, 0.876, 0.0437], ["Ge", 0.3963, 0.6392, 0.0402], ["Si", 0.6108, 0.3688, 0.0389], ["Ge", 0.8925, 0.1209, 0.0505], ["Si", 0.6219, 0.8649, 0.0495], ["Ge", 0.8866, 0.6326, 0.0417], ["Si", 0.0072, 0.1942, 0.9911], ["Ge", 0.2411, 0.9938, 0.9935], ["Si", 0.982, 0.7827, 0.9932], ["Ge", 0.266, 0.5039, 0.0019], ["Si", 0.4566, 0.2719, 0.9914], ["Ge", 0.7692, 0.9779, 0.0137], ["Si", 0.5451, 0.7436, 0.9929], ["Ge", 0.7355, 0.518, 0.0006], ["O", 0.7957, 0.7236, 0.9022], ["Hf", 0.51, 0.7555, 0.6978], ["O", 0.073, 0.573, 0.7185], ["O", 0.5196, 0.0487, 0.6115], ["O", 0.7486, 0.617, 0.5809], ["O", 0.1023, 0.1764, 0.7252], ["Hf", 0.4702, 0.9069, 0.5776], ["Hf", 0.4321, 0.358, 0.7576], ["O", 0.3076, 0.4137, 0.8983], ["O", 0.3598, 0.3791, 0.9863], ["O", 0.5708, 0.2872, 0.5639], ["O", 0.4721, 0.2998, 0.8429], ["O", 0.8365, 0.4978, 0.6986], ["O", 0.6256, 0.6143, 0.4666], ["Hf", 0.1824, 0.6706, 0.9038], ["O", 0.9831, 0.0028, 0.9097], ["Hf", 0.1564, 0.8785, 0.571], ["O", 0.0182, 0.4856, 0.8044], ["O", 0.8171, 0.6111, 0.7955], ["O", 0.3481, 0.7388, 0.9085], ["O", 0.3396, 0.2473, 0.5999], ["Hf", 0.4205, 0.0531, 0.7552], ["Hf", 0.713, 0.7495, 0.6204], ["O", 0.7874, 0.9377, 0.8775], ["O", 0.1187, 0.1152, 0.9709], ["O", 0.3724, 0.6499, 0.6892], ["O", 0.149, 0.8472, 0.8789], ["O", 0.4887, 0.8847, 0.7424], ["O", 0.4358, 0.3527, 0.6875], ["O", 0.8832, 0.8178, 0.5709], ["O", 0.1095, 0.2067, 0.575], ["O", 0.5619, 0.2079, 0.7528], ["O", 0.9759, 0.8762, 0.8163], ["O", 0.8034, 0.473, 0.9488], ["Hf", 0.4562, 0.1598, 0.8829], ["O", 0.571, 0.6164, 0.8494], ["Hf", 0.8568, 0.9033, 0.7715], ["O", 0.1388, 0.7135, 0.7771], ["O", 0.0612, 0.9397, 0.62], ["O", 0.8545, 0.2216, 0.8709], ["Hf", 0.9829, 0.5173, 0.664], ["O", 0.7961, 0.2409, 0.7246], ["Hf", 0.9213, 0.629, 0.5653], ["O", 0.4813, 0.2121, 0.9445], ["O", 0.1744, 0.5322, 0.638], ["O", 0.9131, 0.0215, 0.4988], ["O", 0.8173, 0.3009, 0.5599], ["O", 0.5605, 0.6548, 0.7535], ["Hf", 0.2534, 0.6064, 0.5841], ["O", 0.6857, 0.2263, 0.4912], ["O", 0.641, 0.1947, 0.6583], ["O", 0.9156, 0.9944, 0.7162], ["O", 0.3506, 0.796, 0.8136], ["O", 0.1427, 0.6482, 0.468], ["Hf", 0.7302, 0.5797, 0.7386], ["O", 0.6791, 0.6883, 0.6845], ["O", 0.8364, 0.4858, 0.8655], ["Hf", 0.1586, 0.168, 0.7858], ["Hf", 0.164, 0.0271, 0.9036], ["Hf", 0.1894, 0.87, 0.8115], ["O", 0.4976, 0.9616, 0.5135], ["O", 0.1516, 0.0452, 0.838], ["Hf", 0.4474, 0.4663, 0.8641], ["O", 0.6891, 0.8494, 0.7941], ["O", 0.3943, 0.4942, 0.7991], ["Si", 0.8483, 0.1985, 0.8169], ["Hf", 0.4098, 0.3847, 0.554], ["O", 0.8703, 0.8761, 0.9849], ["Hf", 0.7933, 0.9204, 0.5319], ["Hf", 0.9434, 0.1789, 0.6987], ["Si", 0.0604, 0.7126, 0.7319], ["O", 0.4852, 0.0542, 0.8207], ["O", 0.5278, 0.7992, 0.6332], ["Hf", 0.907, 0.364, 0.9096], ["O", 0.1936, 0.3339, 0.8244], ["Si", 0.249, 0.1709, 0.5668], ["O", 0.5714, 0.4551, 0.9099], ["Hf", 0.9608, 0.8643, 0.664], ["Si", 0.9201, 0.5656, 0.8293], ["Si", 0.2074, 0.3275, 0.8781], ["Si", 0.4367, 0.8533, 0.9072], ["Hf", 0.6445, 0.9844, 0.8386], ["O", 0.0998, 0.7007, 0.5721], ["O", 0.2627, 0.4878, 0.5395], ["O", 0.9159, 0.7582, 0.7347], ["O", 0.6293, 0.4222, 0.7471], ["O", 0.0495, 0.3297, 0.0043], ["O", 0.3442, 0.8411, 0.4696], ["O", 0.9653, 0.4736, 0.5973], ["O", 0.9181, 0.6905, 0.6418], ["O", 0.3208, 0.787, 0.578], ["O", 0.077, 0.3617, 0.8996], ["O", 0.403, 0.0884, 0.6919], ["Hf", 0.1918, 0.5174, 0.792], ["O", 0.5085, 0.8378, 0.9542], ["O", 0.5415, 0.8501, 0.8684], ["O", 0.7779, 0.7982, 0.4885], ["O", 0.1198, 0.1258, 0.4753], ["O", 0.2483, 0.9964, 0.7679], ["O", 0.9543, 0.5509, 0.5065], ["O", 0.2685, 0.4395, 0.7354], ["O", 0.1104, 0.9093, 0.5109], ["O", 0.2979, 0.2404, 0.5205], ["O", 0.3694, 0.9844, 0.9004], ["O", 0.3317, 0.2151, 0.7697], ["Si", 0.6862, 0.2859, 0.7543], ["O", 0.9959, 0.6597, 0.8606], ["O", 0.6489, 0.8675, 0.5714], ["Hf", 0.7096, 0.064, 0.6252], ["O", 0.2291, 0.5866, 0.85], ["Hf", 0.8071, 0.0804, 0.9157], ["O", 0.7127, 0.0544, 0.968], ["O", 0.7774, 0.909, 0.6494], ["O", 0.7245, 0.0924, 0.5598], ["O", 0.2547, 0.1912, 0.8916], ["O", 0.2807, 0.0275, 0.5702], ["Hf", 0.5193, 0.7476, 0.8071], ["Hf", 0.3195, 0.4917, 0.674], ["Hf", 0.4659, 0.1981, 0.6502], ["O", 0.1084, 0.8046, 0.6955], ["O", 0.6378, 0.6377, 0.9721], ["O", 0.4782, 0.447, 0.4979], ["O", 0.6374, 0.1143, 0.8851], ["O", 0.9969, 0.3297, 0.6619], ["O", 0.882, 0.1435, 0.634], ["O", 0.9791, 0.2027, 0.7973], ["O", 0.3991, 0.4983, 0.6082], ["Hf", 0.9607, 0.2861, 0.598], ["O", 0.7882, 0.0666, 0.8029], ["O", 0.7477, 0.2957, 0.8027], ["Si", 0.6956, 0.2349, 0.544], ["Hf", 0.6957, 0.5801, 0.8993], ["Hf", 0.9349, 0.8249, 0.8853], ["O", 0.0294, 0.7548, 0.9435], ["O", 0.907, 0.2185, 0.952], ["O", 0.1931, 0.5704, 0.9571]]}, "structure_after_r2scan": {"lattice_angstrom": [[11.106, 0.0, 0.0], [0.0, 11.106, 0.0], [0.0, 0.0, 30.59]], "sites_fractional": [["Si", 0.0558, 0.9869, 0.4753], ["Ge", 0.2387, 0.2215, 0.4614], ["Si", 0.0359, 0.5499, 0.4604], ["Ge", 0.2499, 0.7419, 0.438], ["Si", 0.4628, 0.9293, 0.464], ["Ge", 0.7591, 0.2349, 0.4377], ["Si", 0.5313, 0.5011, 0.4532], ["Ge", 0.7244, 0.7174, 0.4434], ["Si", 0.1198, 0.377, 0.4188], ["Ge", 0.3876, 0.1075, 0.4181], ["Si", 0.1139, 0.883, 0.409], ["Ge", 0.3886, 0.6052, 0.4062], ["Si", 0.6256, 0.3712, 0.4036], ["Ge", 0.9069, 0.0989, 0.4085], ["Si", 0.6063, 0.8652, 0.4086], ["Ge", 0.8902, 0.6213, 0.4073], ["Si", 0.0021, 0.2529, 0.3648], ["Ge", 0.2481, 0.0037, 0.3652], ["Si", 0.002, 0.7546, 0.3623], ["Ge", 0.2422, 0.4903, 0.365], ["Si", 0.4972, 0.2406, 0.3644], ["Ge", 0.7401, 0.0003, 0.3655], ["Si", 0.4972, 0.7434, 0.3609], ["Ge", 0.7525, 0.501, 0.3616], ["Si", 0.1223, 0.125, 0.3177], ["Ge", 0.3778, 0.375, 0.3177], ["Si", 0.1223, 0.625, 0.3177], ["Ge", 0.3778, 0.875, 0.3177], ["Si", 0.6223, 0.125, 0.3177], ["Ge", 0.8778, 0.375, 0.3177], ["Si", 0.6223, 0.625, 0.3177], ["Ge", 0.8778, 0.875, 0.3177], ["Si", 0.0027, 0.0, 0.2723], ["Ge", 0.2472, 0.25, 0.2723], ["Si", 0.0027, 0.5, 0.2723], ["Ge", 0.2472, 0.75, 0.2723], ["Si", 0.5027, 0.0, 0.2723], ["Ge", 0.7472, 0.25, 0.2723], ["Si", 0.5027, 0.5, 0.2723], ["Ge", 0.7472, 0.75, 0.2723], ["Si", 0.1223, 0.375, 0.2269], ["Ge", 0.3778, 0.125, 0.2269], ["Si", 0.1223, 0.875, 0.2269], ["Ge", 0.3778, 0.625, 0.2269], ["Si", 0.6223, 0.375, 0.2269], ["Ge", 0.8778, 0.125, 0.2269], ["Si", 0.6223, 0.875, 0.2269], ["Ge", 0.8778, 0.625, 0.2269], ["Si", 0.0027, 0.25, 0.1815], ["Ge", 0.2472, 0.0, 0.1815], ["Si", 0.0027, 0.75, 0.1815], ["Ge", 0.2472, 0.5, 0.1815], ["Si", 0.5027, 0.25, 0.1815], ["Ge", 0.7472, 0.0, 0.1815], ["Si", 0.5027, 0.75, 0.1815], ["Ge", 0.7472, 0.5, 0.1815], ["Si", 0.1223, 0.125, 0.1361], ["Ge", 0.3778, 0.375, 0.1361], ["Si", 0.1223, 0.625, 0.1361], ["Ge", 0.3778, 0.875, 0.1361], ["Si", 0.6223, 0.125, 0.1361], ["Ge", 0.8778, 0.375, 0.1361], ["Si", 0.6223, 0.625, 0.1361], ["Ge", 0.8778, 0.875, 0.1361], ["Si", 0.0104, 0.9925, 0.0941], ["Ge", 0.2467, 0.247, 0.0894], ["Si", 0.0006, 0.5042, 0.0908], ["Ge", 0.2525, 0.7479, 0.0882], ["Si", 0.4992, 0.0017, 0.0896], ["Ge", 0.7465, 0.2522, 0.0884], ["Si", 0.5055, 0.5005, 0.0883], ["Ge", 0.7543, 0.7423, 0.092], ["Si", 0.1291, 0.3894, 0.0469], ["Ge", 0.3729, 0.121, 0.0411], ["Si", 0.1225, 0.8745, 0.0447], ["Ge", 0.3978, 0.6383, 0.0403], ["Si", 0.6126, 0.3678, 0.039], ["Ge", 0.8931, 0.121, 0.0517], ["Si", 0.6248, 0.8663, 0.0502], ["Ge", 0.8876, 0.6303, 0.041], ["Si", 0.0091, 0.1946, 0.9932], ["Ge", 0.2399, 0.9934, 0.9952], ["Si", 0.9837, 0.7828, 0.9947], ["Ge", 0.2681, 0.5002, 0.0036], ["Si", 0.459, 0.2711, 0.9929], ["Ge", 0.7722, 0.9776, 0.0147], ["Si", 0.5482, 0.743, 0.9949], ["Ge", 0.7357, 0.5162, 0.0013], ["O", 0.8023, 0.718, 0.9034], ["Hf", 0.515, 0.747, 0.6988], ["O", 0.0785, 0.5685, 0.7185], ["O", 0.5207, 0.0417, 0.6106], ["O", 0.7574, 0.62, 0.5815], ["O", 0.1028, 0.1788, 0.7274], ["Hf", 0.4804, 0.8978, 0.5778], ["Hf", 0.4382, 0.3514, 0.7574], ["O", 0.3086, 0.4113, 0.9004], ["O", 0.3583, 0.3741, 0.9871], ["O", 0.5788, 0.2823, 0.563], ["O", 0.4777, 0.2985, 0.8475], ["O", 0.8423, 0.4953, 0.6993], ["O", 0.6287, 0.6031, 0.4663], ["Hf", 0.1875, 0.6646, 0.9047], ["O", 0.9897, 0.9991, 0.911], ["Hf", 0.163, 0.871, 0.5716], ["O", 0.0256, 0.4814, 0.8055], ["O", 0.8253, 0.6081, 0.7965], ["O", 0.354, 0.7316, 0.9091], ["O", 0.3458, 0.2395, 0.6002], ["Hf", 0.4236, 0.0452, 0.757], ["Hf", 0.7246, 0.7448, 0.624], ["O", 0.7932, 0.9327, 0.8796], ["O", 0.12, 0.1154, 0.9731], ["O", 0.3825, 0.6361, 0.6894], ["O", 0.1544, 0.842, 0.8805], ["O", 0.4911, 0.8749, 0.7442], ["O", 0.4415, 0.3425, 0.6878], ["O", 0.9017, 0.8172, 0.568], ["O", 0.1151, 0.2042, 0.5761], ["O", 0.569, 0.2016, 0.7543], ["O", 0.9822, 0.8732, 0.8171], ["O", 0.802, 0.4688, 0.9492], ["Hf", 0.4619, 0.1554, 0.8851], ["O", 0.5773, 0.6127, 0.8482], ["Hf", 0.8636, 0.9005, 0.7723], ["O", 0.1457, 0.7067, 0.7787], ["O", 0.0733, 0.934, 0.6221], ["O", 0.853, 0.2191, 0.8733], ["Hf", 0.9875, 0.5149, 0.6637], ["O", 0.8029, 0.2354, 0.7252], ["Hf", 0.929, 0.6274, 0.5634], ["O", 0.4861, 0.2106, 0.9461], ["O", 0.1795, 0.5245, 0.6383], ["O", 0.92, 0.0025, 0.4945], ["O", 0.8248, 0.2979, 0.5578], ["O", 0.5655, 0.648, 0.7546], ["Hf", 0.2623, 0.5993, 0.5845], ["O", 0.6906, 0.2207, 0.4894], ["O", 0.6474, 0.1788, 0.6583], ["O", 0.9256, 0.9921, 0.7177], ["O", 0.3562, 0.794, 0.8152], ["O", 0.1476, 0.6427, 0.468], ["Hf", 0.736, 0.5736, 0.74], ["O", 0.686, 0.6843, 0.6871], ["O", 0.8424, 0.4822, 0.8662], ["Hf", 0.1637, 0.1645, 0.7874], ["Hf", 0.1705, 0.0231, 0.9057], ["Hf", 0.1945, 0.8659, 0.8132], ["O", 0.5131, 0.9468, 0.5136], ["O", 0.1624, 0.0406, 0.8397], ["Hf", 0.4462, 0.4675, 0.8656], ["O", 0.6951, 0.8475, 0.7948], ["O", 0.3995, 0.4861, 0.7992], ["Si", 0.8535, 0.1948, 0.8193], ["Hf", 0.4152, 0.3759, 0.5529], ["O", 0.8744, 0.8782, 0.9847], ["Hf", 0.8007, 0.9141, 0.5308], ["Hf", 0.9477, 0.1757, 0.6976], ["Si", 0.0677, 0.7068, 0.7334], ["O", 0.4921, 0.0488, 0.8218], ["O", 0.5358, 0.7904, 0.6343], ["Hf", 0.909, 0.3605, 0.9112], ["O", 0.2004, 0.3286, 0.8262], ["Si", 0.2538, 0.1651, 0.567], ["O", 0.5663, 0.4655, 0.913], ["Hf", 0.9723, 0.862, 0.6661], ["Si", 0.9275, 0.5611, 0.8305], ["Si", 0.2105, 0.3233, 0.8801], ["Si", 0.4413, 0.8476, 0.9082], ["Hf", 0.6511, 0.9796, 0.8407], ["O", 0.1077, 0.692, 0.5734], ["O", 0.2711, 0.484, 0.539], ["O", 0.9246, 0.755, 0.7364], ["O", 0.6358, 0.4158, 0.7474], ["O", 0.0499, 0.3313, 0.0055], ["O", 0.3507, 0.8366, 0.4707], ["O", 0.9677, 0.472, 0.5973], ["O", 0.9231, 0.6904, 0.6433], ["O", 0.3294, 0.7799, 0.5786], ["O", 0.0784, 0.3568, 0.9005], ["O", 0.4119, 0.0794, 0.6935], ["Hf", 0.1995, 0.512, 0.7927], ["O", 0.5113, 0.8351, 0.9555], ["O", 0.5472, 0.8445, 0.8699], ["O", 0.7671, 0.784, 0.4929], ["O", 0.124, 0.1171, 0.4761], ["O", 0.2507, 0.9916, 0.7685], ["O", 0.9597, 0.5474, 0.5056], ["O", 0.2741, 0.4326, 0.7358], ["O", 0.12, 0.9013, 0.5118], ["O", 0.3016, 0.2339, 0.5206], ["O", 0.3736, 0.9781, 0.9015], ["O", 0.3382, 0.209, 0.7712], ["Si", 0.6926, 0.2799, 0.755], ["O", 0.0036, 0.6555, 0.8618], ["O", 0.6665, 0.876, 0.5781], ["Hf", 0.7159, 0.0519, 0.6228], ["O", 0.24, 0.5807, 0.8508], ["Hf", 0.8124, 0.0761, 0.9179], ["O", 0.7141, 0.0544, 0.9692], ["O", 0.7899, 0.9051, 0.6517], ["O", 0.7329, 0.0896, 0.5581], ["O", 0.258, 0.1878, 0.8944], ["O", 0.2839, 0.0217, 0.5702], ["Hf", 0.5256, 0.7469, 0.8069], ["Hf", 0.3243, 0.4802, 0.6737], ["Hf", 0.4727, 0.1872, 0.6507], ["O", 0.1187, 0.8003, 0.698], ["O", 0.6416, 0.6387, 0.9744], ["O", 0.481, 0.4355, 0.4962], ["O", 0.6417, 0.1084, 0.8871], ["O", 0.9993, 0.3271, 0.6616], ["O", 0.8872, 0.139, 0.6327], ["O", 0.9877, 0.1986, 0.8033], ["O", 0.4044, 0.4882, 0.6083], ["Hf", 0.9648, 0.2833, 0.5975], ["O", 0.795, 0.063, 0.8051], ["O", 0.7554, 0.2925, 0.8032], ["Si", 0.703, 0.2309, 0.5422], ["Hf", 0.6989, 0.5779, 0.8986], ["Hf", 0.941, 0.8214, 0.8871], ["O", 0.0332, 0.752, 0.9452], ["O", 0.9093, 0.216, 0.9538], ["O", 0.1958, 0.5668, 0.9582]]}, "definitions": "The barrier for holes is the channel's valence edge less the insulator's, and that for electrons is the insulator's conduction edge less the channel's. By our own rule, the glass's valence edge passes over one filled level for every 20 anions, which in oxides usually puts it 0.2 to 0.7 eV under the highest, and with nitrogen can put it further. Its conduction edge passes over up to as many empty levels that are spread over fewer than ten atoms.", "run_times": ["r²SCAN and HSE06 on the channel's crystal in our DFT code (8 atoms): 40 s on 16 vCPUs (AMD EPYC).", "melt, quench and vibrations of the glass with PET-MAD, 6 runs (105 atoms): 2,193 to 2,435 s each on 4 vCPUs (AMD EPYC).", "r²SCAN relaxation of the glass in our DFT code, 6 runs (105 atoms): 224 to 977 s each on 16 vCPUs (AMD EPYC, Intel Xeon).", "levels of the glass in our DFT code, once with HSE06 and twice with dielectric-dependent PBE0, 6 runs (105 atoms): 405 to 776 s each on 16 vCPUs (AMD EPYC, Intel Xeon).", "melt and quench of the insulator on the channel with PET-MAD, 10 runs (224 atoms): 517 to 1,326 s each on 16 vCPUs (AMD EPYC, Intel Xeon).", "r²SCAN relaxation of the stack in our DFT code, 10 runs (224 atoms): 191 to 578 s each on 16 vCPUs (AMD EPYC, Intel Xeon)."]}